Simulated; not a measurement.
{"formula": "KMnCl3·2H2O", "space_group": "P-1", "property": "magnetic ordering temperature, exchange couplings and magnons", "method": {"name": "r²SCAN+U (U = 1.7 eV on Mn) fit to collinear orders' energies, with a classical Monte Carlo", "program": "The DFT code and UppASD 6.0.2", "known_error": "On oxides and fluorides with a U it was mostly too low, and came within a quarter of the measured ordering temperature for 7 of 9 in our first test but only 1 of 11 in a second, where it gave 0.1 to 2 times the measured one, and it was far too high for a ferromagnetic iodide."}, "notes": ["These values belong to the calculated collinear order, which may well not be the real one, and another order would have others.", "The couplings are from the energies of collinear orders, with the relaxed crystal held. 20 runs were made, in cells of up to 44 atoms. The k-meshes have 18 to 36 points.", "The model leaves out anisotropy, which can hold a collinear order against a small gain.", "The Curie–Weiss temperature is much rougher than an ordering temperature, and can have the wrong sign where couplings compete.", "A coupling's neighbours are the number of such pairs that an atom of its first site has, on average.", "With the same couplings, quantum spins S would have mean-field and Curie–Weiss temperatures (S + 1)/S times as large as these classical ones.", "With a U the couplings and magnons may still be too strong. Classical spins order too low, which can hide that in the temperature.", "The remaining notes are on the crystal's structure and ground state.", "In our tests on five chlorides and bromides, the gap in r²SCAN with a U was up to 1.5 eV too narrow.", "r²SCAN+U can choose the wrong magnetic order, or give one to a crystal that really has none."], "caution": "Some of these results are doubtful; see the notes after them.", "values": {"curie_temperature_K": null, "mean_field_temperature_K": null, "curie_weiss_temperature_K": -0.53, "model_keeps_the_order": false, "magnon_bandwidth_meV": null, "mean_spins_with_what_they_induce_μB": {"Mn": 5.0}, "chief_couplings": [{"pair": "Mn–Mn", "distance_Å": 3.86, "neighbours": 1, "J_meV": 0.92}, {"pair": "Mn–Mn", "distance_Å": 5.76, "neighbours": 1, "J_meV": -0.05}, {"pair": "Mn–Mn", "distance_Å": 6.09, "neighbours": 1, "J_meV": -0.17}, {"pair": "Mn–Mn", "distance_Å": 6.41, "neighbours": 2, "J_meV": -0.25}, {"pair": "Mn–Mn", "distance_Å": 6.92, "neighbours": 2, "J_meV": -0.06}, {"pair": "Mn–Mn", "distance_Å": 7.42, "neighbours": 2, "J_meV": -0.08}, {"pair": "Mn–Mn", "distance_Å": 7.5, "neighbours": 1, "J_meV": -0.03}, {"pair": "Mn–Mn", "distance_Å": 7.59, "neighbours": 1, "J_meV": -0.03}]}, "structure": {"cell": {"a": 6.412, "b": 6.916, "c": 9.269, "alpha": 69.12, "beta": 88.93, "gamma": 67.57}, "sites": [["K", "2i", 0.0824, 0.1414, 0.1967], ["Mn", "2i", 0.3792, 0.4673, 0.3248], ["O", "2i", 0.267, 0.2149, 0.4808], ["O", "2i", 0.4691, 0.7384, 0.166], ["H", "2i", 0.1056, 0.2653, 0.4927], ["H", "2i", 0.3452, 0.0938, 0.5805], ["H", "2i", 0.3753, 0.2775, 0.8131], ["H", "2i", 0.4537, 0.7529, 0.0573], ["Cl", "2i", 0.0027, 0.3442, 0.8341], ["Cl", "2i", 0.243, 0.7037, 0.4978], ["Cl", "2i", 0.4404, 0.7993, 0.812]], "relaxed_in": "r²SCAN+U (U = 1.7 eV on Mn)", "starting_structure": "a measured one from the Crystallography Open Database"}, "ground_state": {"method": "r²SCAN+U", "program": "dft", "energy_above_hull_meV_per_atom": 0, "magnetic_order": "ferromagnetic", "kind_of_order_is_decided_in_this_method": false}, "notes_on_the_results": {"notes": ["They are fitted to E = −Σ J e·e over pairs of unit vectors, so a positive J favours parallel spins. There are 9 couplings, out to 7.6 Å, which take in those of longer bonds. Of the couplings, 1 is too small to tell from none, and taken as none. The fit misses the energies by 0.02 meV per spin, where those energies span 1.5 meV per spin. With only 7 of the couplings it misses by 0.03, so the others may be standing in for something else, and the results are rough. One of the orders lies 0.91 meV per spin below the calculated order.", "All of one atom's couplings add up to: Mn −0.14 meV.", "Cooled in UppASD, the model ends in a spiral or canted state, 0.88 meV per spin below this order. In that state the Mn–Mn pairs at 6.09 Å that are parallel in this order have a mean cosine of −1.00, and the Mn–Mn pairs at 6.41 Å that are parallel in this order have a mean cosine of −0.99.", "In a classical Monte Carlo (UppASD) the cooled state orders at 2.1 K, against 6.3 K in mean field. Since that state isn't the collinear order that was calculated, neither of its temperatures is given as a value. In one direction its order has next to no stiffness, since its layers or chains are hardly coupled or since couplings cancel, and a lone layer or chain of such spins never quite orders. So the Monte Carlo's figure is only an estimate: the temperature at which the order spreads across the finite sample that was simulated, or across one of its layers. Whether and where the real crystal orders would depend on its anisotropy and on quantum fluctuations, which are left out.", "The remaining notes are on the crystal's structure and ground state.", "The magnetic order is undecided, since the lowest states are too close to rank with confidence.", "The gap depends on the order: in r²SCAN+U and on the same k-points, another state, with opposed spins and no net moment, has a gap that is 0.22 eV wider."]}, "run_times": {"this_property": ["r²SCAN+U single point, 20 runs (spin-polarised): from 6 s (22 atoms, 36 k-points) to 24 s (44 atoms, 18 k-points) on 16 vCPUs (AMD EPYC), summing to 5.1 min.", "UppASD, classical Heisenberg Monte Carlo temperature scan with the model's ground state (2 spins and 11 couplings per cell, supercells of some thousands of spins): 26 s on 16 vCPUs (AMD EPYC).", "Together these used 88 vCPU-minutes."]}}